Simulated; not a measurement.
{"series": "Loss of Br from ZrBrₙ as a radical, in the gas", "what_changes": "the number of ligands, n", "about": "These values are gathered from the members' own records, and the series may have further members that aren't given here. A pair of members is compared in the methods that have both. The methods disagree on it if two put it in opposite orders, each by more than any stated margin, and it's otherwise too close to tell if one is within that margin. Signs are counted likewise. A percentage is null where the mean size is within the margin. Agreement between methods doesn't show that they're right.", "quantities": [{"quantity": "the reaction's enthalpy at 298 K, in kJ/mol", "methods_and_checks": ["Single points, in Gaussian bases, on PBE0-D3(BJ) structures, with shared vibrational and spin–orbit terms. CCSD(T) is in a triple-zeta basis, with MP2's correction to quadruple zeta. A member may never have been made. The check that follows covers only the members that are marked as within it. On 30 measured transition metals' bond enthalpies (nearly all to F, Cl or methyl, and none of them to Zr or Hf), ωB97M-V is off by a mean of 18 kJ/mol (4.8%), and passes the marks that were set beforehand."], "members": [{"member": "ZrBr4", "ωB97M-V": 391.9, "PBE0-D3(BJ)": 405.1, "r²SCAN-D4": 413.0, "ωB97M(2)": 406.5, "CCSD(T)": 406.3}, {"member": "ZrBr3", "note": "In ωB97M-V the broken-symmetry singlet (a mixture of spins, with ⟨S²⟩ = 0.87 in ωB97M-V) of ZrBr2 is only 9 kJ/mol higher, which is too little to be sure of its spin.", "ωB97M-V": 433.0, "PBE0-D3(BJ)": 438.6, "r²SCAN-D4": 445.7, "ωB97M(2)": 443.4, "CCSD(T)": 445.3}, {"member": "ZrBr2", "note": "In ωB97M-V the broken-symmetry singlet (a mixture of spins, with ⟨S²⟩ = 0.87 in ωB97M-V) of ZrBr2 is only 9 kJ/mol higher, which is too little to be sure of its spin. ZrBr has a degenerate ground state, whose spin–orbit lowering (about 7 kJ/mol to first order) is treated only roughly, and may be missed in part or wholly. Every method shares that error. In ωB97M-V the broken-symmetry doublet (a mixture of spins, with ⟨S²⟩ = 1.06 in ωB97M-V) of ZrBr is only 6 kJ/mol higher, which is too little to be sure of its spin.", "ωB97M-V": 445.9, "PBE0-D3(BJ)": 446.2, "r²SCAN-D4": 448.3, "ωB97M(2)": 463.6, "CCSD(T)": 465.6}, {"member": "ZrBr", "note": "ZrBr has a degenerate ground state, whose spin–orbit lowering (about 7 kJ/mol to first order) is treated only roughly, and may be missed in part or wholly. Every method shares that error. In ωB97M-V the broken-symmetry doublet (a mixture of spins, with ⟨S²⟩ = 1.06 in ωB97M-V) of ZrBr is only 6 kJ/mol higher, which is too little to be sure of its spin. Zr has a degenerate ground state, whose spin–orbit lowering (about 9 kJ/mol to first order) is treated only roughly, and may be missed in part or wholly. Every method shares that error. The methods disagree on the spin of Zr: the quintet is lower in PBE0-D3(BJ) and r²SCAN-D4. Every value is for the triplet.", "ωB97M-V": 380.7, "PBE0-D3(BJ)": 424.1, "r²SCAN-D4": 433.1, "ωB97M(2)": 390.4, "CCSD(T)": 374.7}], "agreement": {"margin": 4.0, "all methods": {"on_each_member's_sign": {"agree": 4, "disagree": 0}, "on_each_pair's_order": {"agree": 4, "disagree": 1, "too_close_to_tell": 1}}, "PBE0-D3(BJ) against ωB97M-V": {"on_each_member's_sign": {"agree": 4, "disagree": 0}, "on_each_pair's_order": {"agree": 5, "disagree": 1}, "mean_difference": 15.6, "mean_absolute_difference_as_percent_of_the_mean_size": 3.8, "mean_absolute_difference_in_changes_between_members_as_percent_of_their_mean_size": 57.8}, "r²SCAN-D4 against ωB97M-V": {"on_each_member's_sign": {"agree": 4, "disagree": 0}, "on_each_pair's_order": {"agree": 4, "disagree": 1, "too_close_to_tell": 1}, "mean_difference": 22.2, "mean_absolute_difference_as_percent_of_the_mean_size": 5.4, "mean_absolute_difference_in_changes_between_members_as_percent_of_their_mean_size": 66.9}, "ωB97M(2) against ωB97M-V": {"on_each_member's_sign": {"agree": 4, "disagree": 0}, "on_each_pair's_order": {"agree": 6, "disagree": 0}, "mean_difference": 13.1, "mean_absolute_difference_as_percent_of_the_mean_size": 3.2, "mean_absolute_difference_in_changes_between_members_as_percent_of_their_mean_size": 11.9}, "CCSD(T) against ωB97M-V": {"on_each_member's_sign": {"agree": 4, "disagree": 0}, "on_each_pair's_order": {"agree": 6, "disagree": 0}, "mean_difference": 10.1, "mean_absolute_difference_as_percent_of_the_mean_size": 3.2, "mean_absolute_difference_in_changes_between_members_as_percent_of_their_mean_size": 33.5}}}, {"quantity": "the length of the bond that breaks, in Å", "methods_and_checks": ["Relaxed in PBE0-D3(BJ), in the DFT code. On 33 measured gas-phase bond lengths, PBE0-D3(BJ) is off by a mean of 0.009 Å (0.5%), and passes the marks that were set beforehand."], "members": [{"member": "ZrBr4", "PBE0-D3(BJ)": 2.463}, {"member": "ZrBr3", "PBE0-D3(BJ)": 2.473}, {"member": "ZrBr2", "PBE0-D3(BJ)": 2.495}, {"member": "ZrBr", "PBE0-D3(BJ)": 2.498}]}]}